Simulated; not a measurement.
{"material": "Al0.67Sc0.33N with Lu on 12.5% of the cation sites, stress-free", "wanted": "its permittivity, stiffness and piezoelectric constants", "series": ["Wurtzites with 6 Lu on cation sites, in a cell of 48 formula units, stress-free: the host changes", "Al0.67Sc0.33N with 6 X on cation sites, in a cell of 48 formula units, stress-free: the element X changes", "Al0.67Sc0.33N with n Lu on cation sites, in a cell of 48 formula units, stress-free: the number n changes"], "method": "Plane-wave PAW DFT in our DFT code, at 0 K, in a neutral periodic cell of 48 formula units, Al26Sc16Lu6N48, with a smooth cutoff centred at 570 eV (510 in HSE06). Structures were searched with the learned potential PET-MAD, and relaxed on the forces of r²SCAN+rVV10. The cations are in one fixed quasi-random arrangement. The cell's a and c are relaxed, and it keeps its hexagonal shape. Values in r²SCAN, PBEsol, LDA and HSE06 are each relaxed again in that functional, on its own lattice. Gaps are between the last filled and the first empty level on four k-points that include Γ, after a search for lower electronic states. Optical permittivities and Born charges are by perturbation theory, on k-points that our DFT code refines. The ions' harmonic response, the stiffness and the Berry phases are by finite differences on the k-point (¼, ¼, ¼), and in HSE06 on those four points.", "definitions": "Permittivities are relative and at fixed strain, stiffnesses are at fixed field, and piezoelectric constants are the proper ones. All are those of one domain, with no part from moving walls, hopping defects or a change of phase. Axis 3 is c, from a cation to the anion that it bonds along c, and the tensors are averaged about it. d33f = e33/C33 and e31f = e31 − e33·C13/C33 are a clamped film's, kt² = e33²/(e33² + ε₀·ε33·C33), and the sound speed is the longitudinal one at open circuit. The effective polar frequency is that at which one vibration with all the Born charges' strength would give the ions' part of the permittivity. The shifts are means along axis 3, for a field or a strain along it, and linearity is tested only there. Coordinations are Hoppe's effective ones.", "known_errors": ["Mean errors of r²SCAN+rVV10 against measurements at room temperature, with marks that were set beforehand: undoped wurtzites' stiffness, 5% on 15 values (mark 10%); undoped wurtzites' piezoelectric constants, 17% on 6 values (mark 20%); undoped wurtzites' static permittivity, 8% on 5 values (mark 15%); AlScN's stiffness, 5% on 14 values (mark 10%) and 8% on 6 changes with doping (mark 50%); AlScN's piezoelectric constants e, 10% on 11 values (mark 20%) and 22% on 2 changes with doping (mark 50%); AlScN's piezoelectric constants d, 13% on 7 values (mark 30%); d33 in wurtzite alloys other than AlScN, 57% on 4 values (mark 30%), which misses; their gain in d33, 37% on 6 changes with doping (mark 50%); AlN alloys' coupling, 36% on 7 values (mark 30%) and 65% on 2 changes with doping (mark 50%), which misses; AlN alloys' sound speed, 6% on 5 values (mark 7%) and 20% on 3 changes with doping (mark 50%); AlN alloys' static permittivity, 19% on 8 values (mark 20%); wurtzites' optical permittivity, 12% on 11 values (mark 10%) and 37% on 5 changes with doping (mark 50%), which misses.", "For AlN and its alloys alone, the sizes were off by these amounts: static permittivity −35 to +15% (9 values); constants e −13 to +24% (14 values); constants d −22 to +28% (9 values); coupling −4 to +94% (7 values); stiffness −16 to +14% (19 values); optical permittivity −6 to −3% (3 values).", "Most alloys' measured values are films' or resonators', and laboratories differ by up to about half, so that error may not all be the method's. Strained films, GaN's piezoelectric constants and hosts other than AlN, GaN and ZnO weren't checked against measurements.", "Against denser k-meshes, in three alloys, the semilocal permittivities, stiffnesses and e33 moved by 0.2% at most, and the shears' e by under 2%.", "In 8 polar cells VASP, along our DFT code's patterns of shifts, differed on average by 12.6% in the ions' part of ε33, 1.2% in e33 and 0.3% in C33.", "In 12 nitride alloys, the standard deviation between two or three quasi-random arrangements was 0 to 8% in e33, 1 to 12% in d33f and 0 to 5% in ε33."], "phases": {"wurtzite": {"static_permittivity_33": {"r²SCAN+rVV10": 14.87, "r²SCAN": 14.71, "PBEsol": 16.21, "LDA": 16.28, "HSE06": 14.64}, "static_permittivity_11": {"r²SCAN+rVV10": 9.98, "r²SCAN": 10.02, "PBEsol": 10.57, "LDA": 10.4, "HSE06": 9.77}, "optical_permittivity_33": {"r²SCAN+rVV10": 5.52, "r²SCAN": 5.49, "PBEsol": 6.1, "LDA": 6.08, "HSE06": 5.2}, "optical_permittivity_11": {"r²SCAN+rVV10": 5.26, "r²SCAN": 5.23, "PBEsol": 5.74, "LDA": 5.73, "HSE06": 4.96}, "e33_C_per_m2": {"r²SCAN+rVV10": 2.98, "r²SCAN": 2.84, "PBEsol": 3.22, "LDA": 3.45, "HSE06": 2.95}, "e31_C_per_m2": {"r²SCAN+rVV10": -0.82, "r²SCAN": -0.77, "PBEsol": -0.85, "LDA": -0.91, "HSE06": -0.79}, "e15_C_per_m2": {"r²SCAN+rVV10": -0.2, "r²SCAN": -0.19, "PBEsol": -0.19, "LDA": -0.19, "HSE06": -0.19}, "d33_pm_per_V": {"r²SCAN+rVV10": 39.7, "r²SCAN": 35.3, "PBEsol": 57.6, "LDA": 65.9, "HSE06": 38.7}, "d31_pm_per_V": {"r²SCAN+rVV10": -14.3, "r²SCAN": -12.7, "PBEsol": -20.3, "LDA": -23.1, "HSE06": -13.9}, "d15_pm_per_V": {"r²SCAN+rVV10": -1.9, "r²SCAN": -1.9, "PBEsol": -1.9, "LDA": -1.8, "HSE06": -1.8}, "d33f_pm_per_V": {"r²SCAN+rVV10": 17.33, "r²SCAN": 16.19, "PBEsol": 21.52, "LDA": 22.72, "HSE06": 17.13}, "e31f_C_per_m2": {"r²SCAN+rVV10": -3.15, "r²SCAN": -2.9, "PBEsol": -3.71, "LDA": -4.14, "HSE06": -3.08}, "thickness_coupling_kt2_percent": {"r²SCAN+rVV10": 28.2, "r²SCAN": 26.1, "PBEsol": 32.6, "LDA": 35.2, "HSE06": 28.0}, "C33_GPa": {"r²SCAN+rVV10": 172, "r²SCAN": 175, "PBEsol": 150, "LDA": 152, "HSE06": 172}, "C11_GPa": {"r²SCAN+rVV10": 278, "r²SCAN": 277, "PBEsol": 266, "LDA": 280, "HSE06": 279}, "C12_GPa": {"r²SCAN+rVV10": 154, "r²SCAN": 149, "PBEsol": 153, "LDA": 165, "HSE06": 150}, "C13_GPa": {"r²SCAN+rVV10": 135, "r²SCAN": 132, "PBEsol": 133, "LDA": 142, "HSE06": 133}, "C44_GPa": {"r²SCAN+rVV10": 104, "r²SCAN": 102, "PBEsol": 100, "LDA": 107, "HSE06": 105}, "sound_speed_along_c_km_per_s": {"r²SCAN+rVV10": 7.31, "r²SCAN": 7.29, "PBEsol": 7.02, "LDA": 7.12, "HSE06": 7.31}, "gap_eV": {"r²SCAN+rVV10": 3.42, "r²SCAN": 3.49, "PBEsol": 2.89, "LDA": 2.74, "HSE06": 4.3}, "lattice_constants_A": {"r²SCAN+rVV10": [3.357, 4.968], "r²SCAN": [3.357, 4.999], "PBEsol": [3.366, 4.925], "LDA": [3.346, 4.851], "HSE06": [3.359, 4.98]}, "what_explains_them_in_r²SCAN+rVV10": {"c_over_a": 1.48, "mean_u": 0.4064, "least_and_most_buckling_of_a_column_A": [0.26, 0.61], "volume_per_cation_site_A3": 24.24, "density_g_per_cm3": 4.485, "by_element": {"Al": {"coordination": 3.9, "bond_A": 1.914, "bader_charge_e": 2.49, "born_charge_11_33_e": [2.68, 2.76], "shift_against_N_pm_per_MV_per_cm": 0.31, "shift_against_N_pm_per_percent_of_strain": 1.22}, "Sc": {"coordination": 4.0, "bond_A": 2.094, "bader_charge_e": 1.88, "born_charge_11_33_e": [3.03, 3.32], "shift_against_N_pm_per_MV_per_cm": 0.52, "shift_against_N_pm_per_percent_of_strain": 2.25}, "Lu": {"coordination": 4.1, "bond_A": 2.174, "bader_charge_e": 1.93, "born_charge_11_33_e": [2.85, 3.23], "shift_against_N_pm_per_MV_per_cm": 0.51, "shift_against_N_pm_per_percent_of_strain": 2.4}, "N": {"coordination": 3.7, "bond_A": 1.98, "bader_charge_e": -2.22, "born_charge_11_33_e": [-2.82, -3.01]}}, "largest_shear_stress_that_the_held_shape_leaves_GPa": 0.5, "effective_polar_frequency_11_33_per_cm": [583, 440], "ions'_part_of_the_permittivity_33": {"linear": 9.34, "between fields of ±1 MV/cm": 9.33}, "with_the_ions_clamped": {"e33_C_per_m2": -0.46, "C33_GPa": 339}, "ions'_part_of_e33_C_per_m2": {"linear": 3.43, "between strains of ±0.5%": 3.44}}}}, "changes": {"from": "AlN with Sc on 33.3% of the cation sites, stress-free", "the wurtzite phase's static permittivity along c": {"r²SCAN+rVV10": 1.94, "r²SCAN": 1.82, "PBEsol": 2.3, "LDA": 2.52, "HSE06": 1.86, "methods_agree_on_the_sign": "yes"}, "the wurtzite phase's e33, in C/m²": {"r²SCAN+rVV10": 0.46, "r²SCAN": 0.43, "PBEsol": 0.53, "LDA": 0.6, "HSE06": 0.42, "methods_agree_on_the_sign": "yes"}, "the wurtzite phase's d33 with its plane clamped, in pm/V": {"r²SCAN+rVV10": 5.27, "r²SCAN": 4.87, "PBEsol": 7.0, "LDA": 7.43, "HSE06": 4.96, "methods_agree_on_the_sign": "yes"}, "the wurtzite phase's thickness coupling kt², in %": {"r²SCAN+rVV10": 7.2, "r²SCAN": 6.8, "PBEsol": 8.6, "LDA": 8.8, "HSE06": 6.6, "methods_agree_on_the_sign": "yes"}, "the wurtzite phase's C33, in GPa": {"r²SCAN+rVV10": -37, "r²SCAN": -38, "PBEsol": -35, "LDA": -35, "HSE06": -36, "methods_agree_on_the_sign": "yes"}}, "r²SCAN+rVV10_structure_of_the_wurtzite_phase": {"cell_A": [[10.071, 0.0, 0.0], [0.0, 11.628, 0.0], [0.0, 0.0, 9.936]], "fractional_positions": {"Al": "0.9996 0.0085 0.0048; 0.1666 0.2387 0.0136; 0.9904 0.1552 0.2505; 0.9889 0.0064 0.5040; 0.9967 0.1562 0.7579; 0.1574 0.9280 0.2565; 0.0004 0.5045 0.5101; 0.9947 0.6745 0.7636; 0.1590 0.9233 0.7536; 0.3435 0.1633 0.2624; 0.5091 0.4052 0.2659; 0.5147 0.2429 0.5054; 0.3420 0.4975 0.0192; 0.4972 0.7562 0.0020; 0.5109 0.9217 0.2587; 0.5077 0.7533 0.5050; 0.5030 0.9139 0.7480; 0.8367 0.2393 0.0037; 0.6664 0.1619 0.2565; 0.6706 0.0035 0.5064; 0.8284 0.2344 0.5054; 0.6742 0.1576 0.7518; 0.8292 0.9305 0.2565; 0.6665 0.5014 0.5073; 0.6658 0.6780 0.7604; 0.8371 0.9257 0.7542", "Sc": "0.1685 0.4099 0.2341; 0.9991 0.4914 0.9930; 0.1672 0.7596 0.9850; 0.1583 0.7590 0.5075; 0.3298 0.9979 0.0080; 0.4982 0.2498 0.9953; 0.3393 0.9907 0.4830; 0.3333 0.1557 0.7382; 0.5009 0.4156 0.7295; 0.3372 0.6817 0.2405; 0.3385 0.5077 0.4763; 0.3419 0.6729 0.7469; 0.6651 0.0021 0.9932; 0.8299 0.4026 0.2582; 0.8286 0.7666 0.9900; 0.6576 0.6672 0.2407", "Lu": "0.1586 0.2443 0.4832; 0.1750 0.4132 0.7557; 0.9968 0.6722 0.2382; 0.8350 0.4063 0.7294; 0.6633 0.4968 0.9880; 0.8213 0.7554 0.5027", "N": "0.9958 0.0002 0.1953; 0.1669 0.2264 0.2131; 0.9757 0.1577 0.4378; 0.1540 0.4276 0.4511; 0.9985 0.9992 0.6957; 0.1508 0.2348 0.7000; 0.0026 0.1675 0.9528; 0.1837 0.4055 0.9864; 0.9927 0.4911 0.1970; 0.1699 0.7749 0.1972; 0.9967 0.6586 0.4564; 0.1444 0.9302 0.4454; 0.0050 0.5192 0.7082; 0.1535 0.7597 0.7250; 0.9950 0.6673 0.9596; 0.1524 0.9336 0.9431; 0.3379 0.0008 0.2277; 0.5026 0.2459 0.2104; 0.3557 0.1681 0.4561; 0.5186 0.4043 0.4620; 0.3325 0.9792 0.6977; 0.5180 0.2366 0.6980; 0.3225 0.1663 0.9507; 0.4796 0.4175 0.9386; 0.3544 0.4956 0.2186; 0.5008 0.7726 0.1900; 0.3412 0.6902 0.4574; 0.5259 0.9095 0.4485; 0.3378 0.5084 0.6824; 0.5184 0.7590 0.6946; 0.3440 0.6584 0.9678; 0.4938 0.9078 0.9377; 0.6642 0.0055 0.2041; 0.8302 0.2295 0.1951; 0.6679 0.1629 0.4487; 0.8334 0.4115 0.4797; 0.6671 0.9968 0.7028; 0.8359 0.2193 0.6926; 0.6770 0.1714 0.9410; 0.8375 0.3935 0.9495; 0.6583 0.4868 0.2059; 0.8206 0.7730 0.2081; 0.6471 0.6543 0.4488; 0.8306 0.9363 0.4479; 0.6658 0.5210 0.7050; 0.8324 0.7587 0.7279; 0.6532 0.6804 0.9526; 0.8460 0.9372 0.9417"}}, "run_times": ["one phase's search with PET-MAD, and its r²SCAN+rVV10 relaxations in our DFT code, 2 runs (96 atoms): 138 to 195 s each on 8 vCPUs (AMD EPYC).", "r²SCAN+rVV10 relaxations and responses to fields and strains, for 1 phase, in our DFT code (96 atoms): 2,655 s on 16 vCPUs (Intel Xeon).", "the phases relaxed again in r²SCAN, in our DFT code, with steps from PET-MAD (96 atoms): 56 s on 8 vCPUs (AMD EPYC).", "r²SCAN relaxations and responses to fields and strains, for 1 phase, in our DFT code (96 atoms): 521 s on 16 vCPUs (AMD EPYC).", "the phases relaxed again in PBEsol, in our DFT code, with steps from PET-MAD (96 atoms): 41 s on 8 vCPUs (AMD EPYC).", "PBEsol relaxations and responses to fields and strains, for 1 phase, in our DFT code (96 atoms): 439 s on 16 vCPUs (AMD EPYC).", "the phases relaxed again in LDA, in our DFT code, with steps from PET-MAD (96 atoms): 68 s on 8 vCPUs (AMD EPYC).", "LDA relaxations and responses to fields and strains, for 1 phase, in our DFT code (96 atoms): 382 s on 16 vCPUs (AMD EPYC).", "HSE06 relaxations and responses to fields and strains, for 1 phase, in our DFT code (96 atoms): 170 s on one H200."]}